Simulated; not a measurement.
{"formula": "GdAuIn", "space_group": "P-62m", "property": "optical response and colour of a metal", "method": {"name": "r²SCAN", "program": "dft", "known_error": "In our tests on 21 metals, its reflectance near 633 nm missed the measured one by 4 percentage points in the median, but by 19 to 28 in copper, TiN and AuAl₂, and in an earlier test by 38 in VN."}, "notes": ["The spectrum is that of independent particles, without local fields or spin–orbit coupling. The free electrons' damping isn't calculated, but taken as 0.1 eV. The transitions between bands are smeared by 0.1 eV, and their lifetimes, which would smooth peaks and dips, are left out.", "A reflectance is a flat surface's at normal incidence, and the colour is that of its mirror reflection in daylight. They and ε are means over polarisations. The film is free-standing and has that mean ε, and the sunlight is AM1.5G. The sphere is far smaller than the wavelength, and a value for a range is a mean over photon energy. The dip is the lowest clear local minimum from 390 to 750 nm, and its place is only rough.", "The lowest plasmon is taken as the first energy at which ε₁ rises through zero with an ε₂ under 2, or under 5 if that zero is sharp. The strongest peak of energy loss can lie far higher. Over 8 eV ε₁ often grazes zero, so the plasmon can be many eV wide, and another zero could have counted. Its energy hasn't been tested against measurement.", "The remaining notes are on the crystal's structure and ground state.", "r²SCAN can choose the wrong magnetic order in a metal."], "structure": {"cell": {"a": 7.729, "c": 4.05}, "sites": [["Gd", "3f", 0.4074, 0, 0], ["Au", "1a", 0, 0, 0], ["Au", "2d", "1/3", "2/3", 0.5], ["In", "3g", 0.7427, 0, 0.5]], "relaxed_in": "r²SCAN", "starting_structure": "a measured one from the Crystallography Open Database"}, "values": {"unscreened_plasma_energy_of_free_electrons_eV": 2.7, "least_unscreened_plasma_energy_over_polarisations_eV": 1.57, "polarisation_of_plasmon_and_onset": "along c", "lowest_plasmon_eV": 12.94, "interband_onset_eV": null, "reflectance_percent": {"450 nm": 46, "550 nm": 52, "633 nm": 57, "650 nm": 56}, "permittivity_at_633_nm": {"ε1": 0.56, "ε2": 24}, "dip_in_reflectance": {"wavelength_nm": 430, "reflectance_percent": 45}, "interband_ε2": {"0.5 eV": 22, "0.75 eV": 21, "1 eV": 39, "1.25 eV": 41, "1.5 eV": 30, "2 eV": 24, "3 eV": 15, "5 eV": 5.7}, "colour_CIELAB": {"L*": 78, "a*": 3, "b*": 7, "C*": 8}, "sunlight_absorbed_by_an_opaque_piece_percent": 43, "daylight_through_a_10_nm_film_percent": 25, "width_of_hyperbolic_range_eV": 0.2, "absorption_of_a_small_sphere_in_water_um2_per_um3": {"400 to 700 nm": 16, "700 to 1350 nm": 4.4}, "mean_interband_ε2_from_800_to_2500_nm": 31}, "ground_state": {"method": "r²SCAN", "program": "dft", "energy_above_hull_meV_per_atom": 0, "magnetic_order": "antiferromagnetic"}, "notes_on_the_results": {"notes": ["The free electrons' plasma energy is 2.70 eV (1.8 across c and 3.9 along c). The plasmon is given for light polarised along c, where the crystal conducts best. That polarisation's ε₁ first rises through zero at 1.15 eV, but with an ε₂ of 29 that is too damped to count as a plasmon. The lowest zero that is sharp, or has little loss, is the plasmon at 12.94 eV.", "Up to 8 eV, the mean ε₂ of the transitions between bands has local peaks of 41 at 1.2 eV and 17 at 3.2 eV. For light polarised along c, the ε₂ of the transitions between bands is already over 1 at 0.3 eV, the lowest energy that is looked at, so no onset is given. A clear window, in which it stays under 1 just above the plasmon, is looked for only where the plasmon lies under 5 eV.", "At 633 nm, by axis, ε is 3.2 + 29i across c and −4.7 + 15i along c. Depending on the polarisation, it reflects 58% across c and 56% along c, a contrast of 3 points by the unrounded values.", "The absorption of a small sphere of it in water has no strong, clear peak between 0.5 and 5 eV, but rises to 86 μm² per μm³ by 5 eV. The sphere's plasmon needs ε₁ near −3.5 and a small ε₂.", "From 0.51 eV to 0.71 eV the crystal is hyperbolic: ε₁ is negative for one polarisation and positive for another, and in both larger in size than ε₂. The loss matters least at 0.59 eV, where ε is 28 + 16i across c and −51 + 27i along c. Its lower end is set by the positive ε₁, and just beyond it ε is 19 + 19i across c. Its upper end is set by the negative ε₁, and just beyond it ε is −21 + 21i along c.", "r²SCAN puts the filled d bands of Au too high, so any transitions from them begin too low, in a true metal by some tenths of an eV. These are the figures of the magnetic order that is given, and can change much with that order. The plasma energy and colour can be far off if the moments are false. Its magnetic order, with its orbitals, has less symmetry than the structure, and so adds to any difference between polarisations. Domains, or warmth, would average that part out. r²SCAN misplaces the f levels of Gd, so the transitions from or to them are unreliable."]}, "run_times": {"this_property": ["r²SCAN single point with independent-particle optics (18 atoms, 240 k-points, 189 empty bands, spin-polarised): 3.9 h on 16 vCPUs (AMD EPYC)."]}}